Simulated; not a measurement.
{"formula": "Ag2Zn2Sn", "space_group": "P4/mbm", "property": "electric field gradients and quadrupole couplings", "method": {"name": "r²SCAN", "program": "dft", "known_error": "In our tests on 74 crystals, 83 quadrupole couplings of various elements lay typically 10% from the measured ones, and within 25% four times in five, though small ones can be far off."}, "notes": ["The gradients are for atoms at rest. Vzz is the tensor's principal value of largest size. A coupling is the size of eQVzz/h, for the isotope's tabulated quadrupole moment Q (Stone, IAEA, INDC(NDS)-0833, 2021).", "Spin–orbit coupling is left out, which can move the gradients at and beside Sn. In our tests it moved some heavy elements' by next to nothing, and Bi's in Bi₂Se₃ by over half.", "The remaining notes are on the crystal's structure and ground state.", "r²SCAN puts grey tin, the reference for Sn, about 0.1 eV per atom too far below white tin, the metal (against the real difference in Mehl et al., arXiv:2010.07168). So a metal's formation energy can be about 0.1 eV too high for each Sn atom, as our fit to measured intermetallics also finds, with a wide scatter. That changes its energy above the hull only where elemental Sn is a competing phase."], "caution": "Some of these results are doubtful; see the notes after them.", "values": {"sites": {"Ag": {"Vzz_1e21_V_per_m2": 6.28, "asymmetry": 0.67}, "Zn": {"Vzz_1e21_V_per_m2": -2.16, "asymmetry": 0.4, "Vzz_axis": "at right angles to c (towards a neighbouring Zn)", "isotope": "67Zn", "quadrupole_coupling_size_MHz": 6.36, "highest_NQR_line_MHz": 1.85}, "Sn": {"Vzz_1e21_V_per_m2": -9.45, "asymmetry": 0.0}}}, "structure": {"cell": {"a": 7.904, "c": 2.911}, "sites": [["Ag", "4g", 0.1753, 0.6753, 0], ["Zn", "4h", 0.3807, 0.8807, 0.5], ["Sn", "2b", 0, 0, 0.5]], "relaxed_in": "r²SCAN", "starting_structure": "a calculated one from the Alexandria database"}, "ground_state": {"method": "r²SCAN", "program": "dft", "energy_above_hull_meV_per_atom": 138, "magnetic_order": "none"}, "notes_on_the_results": {"notes": ["At Ag and Sn, a coarser mesh of k-points may change the gradient by up to a quarter, or by 0.04 × 10²¹ V/m² where it is small."]}, "run_times": {"this_property": ["r²SCAN single point with electric field gradients (10 atoms, 2,160 k-points): 11 s on 16 vCPUs (AMD EPYC).", "r²SCAN single point with electric field gradients (10 atoms, 960 k-points): 46 s on 4 vCPUs (Intel Xeon).", "Together these used 6.0 vCPU-minutes."]}}